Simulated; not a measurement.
{"formula": "LiInSn2Cl6", "space_group": "R3", "property": "effective masses", "method": {"name": "r²SCAN+rVV10 without spin–orbit coupling or phonons, as the bare bands' conductivity masses, averaged over each edge's carriers at 300 K", "program": "The DFT code and BoltzTraP2 26.3.1", "known_error": "In our tests against HSE06 with spin–orbit coupling, r²SCAN's mean masses were 8% off for the electrons of 12 semiconductors and 13% off for the holes of nine, which were mostly too light."}, "notes": ["A carrier's mass is the harmonic mean over directions.", "The distance to the next band is the least at one k-point, among the states within 0.1 eV of the edge.", "Spin–orbit coupling on its heavy atoms can change the masses markedly.", "Coordinates of k are in the reciprocal axes of the conventional cell.", "The remaining notes are on the crystal's structure and ground state.", "The gap of a halide in r²SCAN+rVV10 is typically 25 to 35% too narrow, by our tests."], "structure": {"cell": {"a": 6.875, "c": 20.762}, "sites": [["Li", "3a", 0, 0, 0], ["In", "3a", 0, 0, 0.4693], ["Sn", "3a", 0, 0, 0.1917], ["Sn", "3a", 0, 0, 0.6602], ["Cl", "9b", 0.0076, 0.3977, 0.5913], ["Cl", "9b", 0.0437, 0.7119, 0.7346]], "relaxed_in": "r²SCAN+rVV10", "starting_structure": "a calculated one from the Alexandria database"}, "values": {"electron_mass_mₑ": 1.0, "electron_masses_by_direction_mₑ": {"in the ab plane": 1.1, "along c": 0.94}, "electron_density_of_states_mass_mₑ": 3.3, "effective_density_of_conduction_states_at_300_K_per_cm3": 1.5e+20, "conduction_bottom_at": "near k = (0.53, −0.34, 1.16)", "distance_to_the_next_conduction_band_eV": 0.01, "hole_mass_mₑ": 0.76, "hole_masses_by_direction_mₑ": {"in the ab plane": 0.84, "along c": 0.64}, "hole_density_of_states_mass_mₑ": 0.73, "effective_density_of_valence_states_at_300_K_per_cm3": 1.6e+19, "valence_top_at": "Γ", "distance_to_the_next_valence_band_eV": 0.68}, "ground_state": {"method": "r²SCAN+rVV10", "program": "dft", "energy_above_hull_meV_per_atom": 88, "magnetic_order": "none"}, "run_times": {"this_property": ["r²SCAN+rVV10 single point with band energies, 3 runs (10 atoms, 50 k-points): from 12 s (bands at 1 k-point) to 28 s (bands at 38 k-points) on 4 vCPUs (Intel Xeon), summing to 66 s.", "r²SCAN+rVV10 single point with band energies, 4 runs (10 atoms, 50 k-points): from 17 s (bands at 244 k-points) to 30 s (bands at 320 k-points) on 16 vCPUs (Intel Xeon), summing to 87 s.", "BoltzTraP2, band interpolation and Boltzmann transport (10 atoms, 4 bands, 549 irreducible k-points): 15 s on 4 vCPUs (Intel Xeon).", "Together these used 29 vCPU-minutes."]}}